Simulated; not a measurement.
{"formula": "InGaSn", "space_group": "I4mm", "property": "Bader charges", "method": {"name": "r²SCAN, with Bader's analysis of the density", "program": "our DFT code", "known_error": "In our tests on over 100 crystals, our DFT code's and VASP's mean charges of an element differed by 0.01 e in the median, and by about 0.3 e at most, in perchlorates, where our DFT code's match a calculation with all the electrons."}, "notes": ["A Bader charge is not an oxidation state: in a salt it's usually smaller, and in an alloy it also counts how the atoms share the space.", "Our own script averages the atoms' charges, and gives any maximum of the density on a bond between two like atoms of a non-metal or metalloid to those atoms.", "Electrons between the atoms, as in an electride, count as an atom's unless the density has a maximum there.", "The values leave out spin–orbit coupling.", "The remaining notes are on the crystal's structure and ground state.", "r²SCAN puts grey tin, the reference for Sn, about 0.1 eV per atom too far below white tin, the metal (against the real difference in Mehl et al., arXiv:2010.07168). So a metal's formation energy can be about 0.1 eV too high for each Sn atom, as our fit to measured intermetallics also finds, with a wide scatter. That changes its energy above the hull only where elemental Sn is a competing phase."], "values": {"mean_charges_e": {"In": 0.15, "Ga": -0.1, "Sn": -0.05}, "mean_basin_volumes_Å3": {"In": 24.4, "Ga": 20.7, "Sn": 26.7}}, "structure": {"cell": {"a": 3.391, "c": 12.493}, "sites": [["In", "2a", 0, 0, 0], ["Ga", "2a", 0, 0, 0.3436], ["Sn", "2a", 0, 0, 0.6903]], "relaxed_in": "r²SCAN", "starting_structure": "a calculated one from the Alexandria database"}, "ground_state": {"method": "r²SCAN", "program": "our DFT code", "energy_above_hull_meV_per_atom": 143, "magnetic_order": "none"}, "run_times": {"this_property": ["Our DFT code, r²SCAN single point with Bader charges (3 atoms, 3,087 k-points): 17 s on 4 vCPUs (AMD EPYC)."]}}